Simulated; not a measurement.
{"material": "amorphous Ge₁₄Ga₈Te₇₈", "nominal_atomic_percent": {"Ga": 8.0, "Ge": 14.0, "Te": 78.0}, "how_its_cells_were_made": "A learned potential (a NEP) cooled 6 melts of about 100 atoms (starting temperature 1200 K) at 0.7 K/ps, under 0.3 GPa, and another, PET-MAD, annealed them. VASP, in r²SCAN+rVV10 without spin, then relaxed each glass's atoms and volume at 0 K. The melts were cooled under a load, which was chosen to bring six trial glasses near their measured densities. So fast a quench leaves more disorder than a real glass has, and the composition may really crystallise or unmix.", "cell": "Number 1 of 6. One cell's values scatter about the glass's.", "atoms_in_the_cell": {"Ga": 8, "Ge": 14, "Te": 78}, "structure": {"method": "A learned potential's quench, last relaxed in r²SCAN+rVV10 by our DFT code.", "cubic_cell_side_angstrom": 15.261, "positions_angstrom": {"Ga": [[9.3, 3.22, 7.51], [6.99, 11.68, 7.74], [14.86, 6.15, 13.58], [7.6, 13.98, 14.5], [4.53, 12.55, 1.16], [11.4, 13.31, 0.05], [8.54, 8.76, 2.69], [6.19, 7.86, 9.46]], "Ge": [[0.23, 7.57, 5.16], [11.19, 6.93, 12.41], [7.78, 15.25, 8.13], [1.43, 3.35, 3.8], [10.03, 11.0, 5.45], [5.09, 2.45, 3.9], [2.16, 9.8, 2.77], [1.73, 14.41, 8.54], [7.34, 6.99, 0.23], [3.21, 6.98, 0.03], [9.92, 9.93, 14.54], [3.82, 0.24, 13.93], [3.0, 15.23, 5.63], [13.52, 12.76, 12.68]], "Te": [[8.71, 1.35, 2.06], [10.64, 1.66, 5.84], [12.48, 10.83, 10.97], [3.04, 14.77, 1.08], [4.3, 6.03, 9.31], [9.41, 8.85, 12.08], [13.32, 11.51, 15.1], [15.15, 10.95, 3.51], [15.02, 3.48, 10.34], [7.05, 13.07, 1.56], [7.4, 9.66, 0.38], [14.63, 0.18, 7.68], [6.34, 9.43, 11.56], [12.25, 6.7, 9.97], [7.44, 5.49, 13.32], [9.28, 6.4, 1.86], [0.63, 13.14, 0.47], [5.73, 13.79, 8.53], [0.77, 12.0, 9.64], [3.48, 3.21, 2.03], [8.61, 14.98, 5.55], [5.0, 2.51, 14.26], [7.37, 3.53, 3.15], [9.64, 12.49, 13.52], [2.59, 7.6, 4.08], [5.5, 13.66, 12.88], [6.47, 6.03, 5.39], [11.19, 13.22, 6.3], [13.69, 3.88, 12.79], [12.89, 7.83, 14.12], [2.36, 12.88, 6.44], [8.63, 1.13, 14.57], [12.97, 4.07, 0.83], [3.97, 10.39, 10.18], [10.44, 9.48, 7.5], [14.08, 0.82, 10.31], [5.24, 15.14, 4.29], [2.88, 2.85, 11.08], [5.65, 2.38, 11.57], [0.95, 0.68, 4.2], [7.56, 11.83, 5.14], [11.13, 3.53, 9.35], [5.19, 9.74, 7.73], [1.98, 9.38, 0.16], [11.58, 7.37, 4.83], [8.85, 5.79, 6.8], [9.25, 11.48, 9.01], [13.79, 6.92, 3.28], [13.58, 3.33, 5.01], [14.13, 8.7, 10.2], [4.23, 11.21, 3.33], [12.62, 13.9, 3.99], [10.34, 13.53, 2.47], [3.63, 3.62, 5.82], [12.41, 0.33, 14.54], [0.94, 12.33, 12.41], [2.24, 7.66, 8.47], [0.84, 5.83, 0.75], [14.98, 9.96, 6.05], [6.93, 2.41, 8.1], [9.82, 14.83, 9.75], [12.34, 5.15, 6.64], [10.87, 9.97, 3.21], [1.3, 7.45, 12.09], [14.21, 0.02, 1.31], [4.11, 11.44, 14.1], [1.97, 0.34, 12.04], [5.17, 6.64, 1.7], [3.72, 6.32, 12.86], [11.67, 2.76, 3.04], [0.41, 5.96, 7.23], [10.07, 4.73, 13.4], [0.28, 2.99, 0.94], [13.4, 12.82, 9.09], [6.97, 8.75, 4.83], [9.8, 1.93, 11.19], [8.28, 6.28, 9.49], [3.21, 1.6, 7.73]]}}, "density": {"method": "The volume that VASP's r²SCAN+rVV10 gave after the learned potential's quench.", "known_error": "It was about 4% under the measured density in 32 chalcogenide glasses and films.", "g_per_cm3": 5.39}, "thermal_conductivity": {"method": "Calculated by the harmonic theory of Allen and Feldman, in r²SCAN+rVV10 without spin, by our plane-wave PAW DFT code. That relaxed the cell's atoms again at its volume, to 0.003 eV/Å, and found its force constants by perturbation theory, at 420 eV and Γ. They were interpolated to 4×4×4 wavevectors. The long-ranged forces of the Born charges are left out in this cell, where the filled and empty levels at that k-point, which may be a defect's, lie within 0.5 eV, and the levels there are smeared by 0.05 eV. A mode's diffusivity sums its couplings to the others by the heat flux, and we gave that sum's delta function a Gaussian's standard deviation of 0.27 meV, which is four spacings of the lower half of the modes. The modes have Bose–Einstein statistics, and the structure is frozen at every temperature. Anharmonicity, the long free paths of sound waves, any electrons' heat and a film's interfaces are left out.", "known_error": "It usually reads low, and it failed its check on changes. For about 35 chalcogenide glasses and films at room temperature, it gave a median of about 0.75 of the measured value, and 0.6 to 1.15 for eight in ten. Most bulk selenides read about 0.7, as did Ge₂Sb₂Te₅, the best-measured film, while one laboratory's films and two Te-rich glasses mostly read high. It followed the changes among bulk Ge–Ga–Se glasses, but among like tellurides it did worse than assuming none. Other temperatures are unchecked, and many such glasses soften or crystallise below 600 K.", "at_300_k_w_per_m_k": 0.127, "along_x_y_and_z_at_300_k_w_per_m_k": [0.136, 0.124, 0.12], "by_temperature_w_per_m_k": {"100 K": 0.121, "150 K": 0.124, "200 K": 0.126, "250 K": 0.126, "300 K": 0.127, "400 K": 0.127, "500 K": 0.127, "600 K": 0.127}}, "run_times": ["r²SCAN+rVV10 relaxation, perturbation theory and Allen–Feldman sums in our DFT code (100 atoms): 5,117 s on 16 vCPUs (AMD EPYC)."]}